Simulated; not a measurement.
{"formula": "BiCuOSe", "space_group": "P4/nmm", "property": "orbital make-up of the electronic states", "method": {"name": "r²SCAN, with Löwdin's projections of the states", "program": "our DFT code", "known_error": "In our tests on 61 crystals, our DFT code and VASP agreed within 0.05 eV on a centre and 1 point on a share nine times in ten, but another choice of orbitals often changes a share by 10 to 60% of itself, and typically moves a centre by 0.1 eV, or by 0.3 for an early metal's d and 0.7 for a metal's p."}, "notes": ["Our DFT code projects the states on free atoms' orbitals, made orthogonal by Löwdin's method, and our own script averages over energy, so counts and shares are approximate.", "A shell's centre is the mean energy of the middle 80% of its filled states, over all its element's atoms, and its marks are the means around their 10% and 90% points. Its count includes its share of the bonds, so a formally empty shell has one too.", "What a shell has below the lowest energy that is counted, as in the 2s bands of N, O and F, is left out, so its count can be short.", "Energies are from the valence-band top, and states are counted down to −12 eV, or −17 for Bi 6s. A shell may have gaps between its marks, so its centre is a mean and needn't be a level. Weight in a distant band can pull a mark far out, and the centre too.", "The shares of the highest filled and the lowest empty state are means over any states that are degenerate with them. Those within 0.3 eV can differ, since a flatter band nearby can outweigh that state.", "The rest of the states lies in shells that aren't named, such as most elements' outer s, or in no orbital, as between the atoms. Most metals' empty p shells aren't projected on, so their neighbours' counts and shares take in part of that weight.", "These states are calculated without spin–orbit coupling, which would split Bi 6p and Se 4p, and could mix or swap the make-up of the band edges.", "The remaining notes are on the crystal's structure and ground state.", "The ground state's two gaps alone don't show whether spin–orbit coupling has inverted the bands.", "r²SCAN puts Cu's and Ag's filled d levels too high, so such a compound's gap is typically 0.6 to 1.1 eV too narrow, and can close.", "With spin–orbit coupling a gap in r²SCAN is usually too narrow, unless the bands are inverted, so it needn't be nearer the real one than the gap without."], "values": {"filled_shells": {"Bi 6s": {"electrons_per_atom": 1.8, "centre_eV": -10.46, "lower_mark_eV": -12.2, "upper_mark_eV": -3.3}, "Bi 6p": {"electrons_per_atom": 1.5, "centre_eV": -5.26, "lower_mark_eV": -6.9, "upper_mark_eV": -2.0}, "Cu 3d": {"electrons_per_atom": 9.8, "centre_eV": -2.02, "lower_mark_eV": -3.6, "upper_mark_eV": -0.8}, "O 2p": {"electrons_per_atom": 4.9, "centre_eV": -4.78, "lower_mark_eV": -7.7, "upper_mark_eV": -3.0}, "Se 4p": {"electrons_per_atom": 4.9, "centre_eV": -3.46, "lower_mark_eV": -5.9, "upper_mark_eV": -0.6}}, "shares_within_0.3_eV_of_the_valence_band_top_percent": {"Se 4p": 45, "Cu 3d": 43, "Bi 6p": 5, "O 2p": 3, "Bi 6s": 2, "the rest": 2}, "shares_within_0.3_eV_of_the_conduction_band_bottom_percent": {"Bi 6p": 63, "Se 4p": 7, "Cu 3d": 3, "O 2p": 3, "Bi 6s": 2, "the rest": 22}, "shares_of_the_highest_filled_state_percent": {"Se 4p": 46, "Cu 3d": 41, "O 2p": 4, "Bi 6p": 3, "Bi 6s": 3, "the rest": 2}, "shares_of_the_lowest_empty_state_percent": {"Bi 6p": 62, "Bi 6s": 7, "O 2p": 4, "Se 4p": 2, "the rest": 25}}, "structure": {"origin_choice": 2, "cell": {"a": 3.917, "c": 9.035}, "sites": [["Bi", "2c", 0.25, 0.25, 0.3612], ["Cu", "2a", 0.75, 0.25, 0], ["O", "2b", 0.75, 0.25, 0.5], ["Se", "2c", 0.25, 0.25, 0.8276]], "relaxed_in": "r²SCAN", "starting_structure": "a calculated one from the Materials Project"}, "ground_state": {"method": "r²SCAN", "program": "our DFT code", "energy_above_hull_meV_per_atom": 0, "magnetic_order": "none"}, "run_times": {"this_property": ["Our DFT code, r²SCAN single point with density of states (8 atoms, 256 k-points, 1,176-point k-mesh for the density of states): 8 s on 16 vCPUs (AMD EPYC)."]}}